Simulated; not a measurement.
{"formula": "Ba2MgAu3Zn4", "space_group": "P-4m2", "property": "relaxed structure and formation energy", "method": {"name": "r²SCAN", "program": "dft", "known_error": "On alloys and other crystals with few anions or none in our tests, it missed measured formation enthalpies by 0.05 eV per atom and volumes by 1.5% on average. Its competing phases and elements may have used any of our builds. Put on one zero, their energies agreed within 0.13 meV per atom in nine of ten, but about one magnetic run in fifty ended in another state."}, "notes": ["A learned potential took the relaxation's first steps, and DFT finished it. No distortion of lower symmetry was looked for, except any that an order of spins or orbitals brings, so the crystal may be unstable against one.", "The values with spin–orbit coupling rest on a further run, with no atom moved. All the others leave it out.", "The hull is built from a list of measured and predicted phases of these elements, in the same method. Most of those were relaxed by a learned potential and then loosely by DFT, which in a few left the potential's cell as it was.", "In our tests the cohesive energies of 22 transition metals missed by 0.4 eV per atom on average, and a compound carries its elements' errors in proportion.", "The states at the Fermi level are averaged over about 0.1 eV.", "A label such as Au1 counts that element's sites, in the structure's order.", "The formation energy is relative to bcc Ba, hcp Mg, fcc Au and hcp Zn.", "Our list of phases has no other structure of this formula, so none was compared."], "structure": {"cell": {"a": 4.445, "c": 11.657}, "sites": [["Ba", "2g", 0, 0.5, 0.2599], ["Mg", "1a", 0, 0, 0], ["Au", "1b", 0.5, 0.5, 0], ["Au", "2g", 0, 0.5, 0.625], ["Zn", "1c", 0.5, 0.5, 0.5], ["Zn", "1d", 0, 0, 0.5], ["Zn", "2g", 0, 0.5, 0.862]], "relaxed_in": "r²SCAN", "before_relaxation": {"source": "a calculated one from the Alexandria database", "space_group": "P-4m2", "cell": {"a": 4.503, "c": 11.766}, "sites": [["Ba", "2g", 0, 0.5, 0.2611], ["Mg", "1a", 0, 0, 0], ["Au", "1b", 0.5, 0.5, 0], ["Au", "2g", 0, 0.5, 0.6272], ["Zn", "1c", 0.5, 0.5, 0.5], ["Zn", "1d", 0, 0, 0.5], ["Zn", "2g", 0, 0.5, 0.8614]]}}, "values": {"formation_energy_eV_per_atom": -0.455, "energy_above_hull_meV_per_atom": 70, "cohesive_energy_eV_per_atom": 2.65, "band_gap_eV": 0.0, "states_at_fermi_level_per_eV_per_atom": 0.45, "unenhanced_sommerfeld_coefficient_mJ_per_K2_per_mol_of_atoms": 1.07, "density_g_per_cm3": 8.3, "volume_Å3_per_atom": 23.03, "magnetic_order": "none", "formation_energy_with_spin_orbit_eV_per_atom": -0.464, "band_gap_with_spin_orbit_eV": 0.0, "states_at_fermi_level_with_spin_orbit_per_eV_per_atom": 0.45, "dimensions_of_bonding": 3, "is_polar": false, "nearest_neighbours_Å": {"Au–Zn": 2.66, "Mg–Zn": 2.74, "Ba–Au": 3.42}, "neighbours": {"Ba": "6 Au (4 at 3.42 and 2 at 3.76 Å), 8 Zn (4 at 3.45 and 4 at 3.57 Å) and 2 Mg at 3.76 Å", "Mg": "4 Zn at 2.74 Å, 4 Au at 3.14 Å and 4 Ba at 3.76 Å [distorted cuboctahedron]", "Au1": "4 Zn at 2.74 Å, 4 Mg at 3.14 Å and 4 Ba at 3.76 Å [distorted cuboctahedron]", "Au2": "5 Zn (4 at 2.66 and 1 at 2.76 Å) and 4 Ba at 3.42 Å", "Zn1 and Zn2": "4 Au at 2.66 Å, 4 Zn at 3.14 Å and 4 Ba at 3.57 Å [distorted cuboctahedron]", "Zn3": "2 Mg at 2.74 Å, 3 Au (2 at 2.74 and 1 at 2.76 Å) and 4 Ba at 3.45 Å"}, "lowest_mixture_of_other_formulas": [{"formula": "BaMgAu2Zn2", "space_group": "P-3m1", "share_of_atoms": 0.6, "formation_energy_eV_per_atom": -0.549, "structure_is_from": "Alexandria"}, {"formula": "Ba3Au4Zn2", "space_group": "C2/m", "share_of_atoms": 0.225, "formation_energy_eV_per_atom": -0.676, "structure_is_from": "Alexandria"}, {"formula": "BaZn5", "space_group": "Cmcm", "share_of_atoms": 0.131, "formation_energy_eV_per_atom": -0.26, "structure_is_from": "the Materials Project"}, {"formula": "BaZn13", "space_group": "Fm-3c", "share_of_atoms": 0.044, "formation_energy_eV_per_atom": -0.216, "structure_is_from": "the Materials Project"}], "energy_above_that_mixture_meV_per_atom": 70}, "notes_on_the_results": {"notes": ["No lower state came from starting with parallel spins."]}, "run_times": {"relaxation_and_ground_state": ["The learned potential PET-MAD, first guess at the structure, which DFT may not use (10 atoms): 11 s on 4 vCPUs (AMD EPYC).", "r²SCAN single point, 5 runs (10 atoms): from 11 s (128 k-points, light settings) to 36 s (128 k-points, spin-polarised, light settings) on 4 vCPUs (AMD EPYC), summing to 1.9 min.", "r²SCAN relaxation, 2 runs (10 atoms): 12 s (384 k-points, 5 steps) and 18 s (192 k-points, 6 steps) on 16 vCPUs (AMD EPYC).", "r²SCAN single point with band energies (10 atoms, 196 k-points, bands at 121 k-points): 12 s on 16 vCPUs (AMD EPYC).", "r²SCAN single point with density of states (10 atoms, 147 k-points, 1,176-point k-mesh for the density of states): 17 s on 16 vCPUs (AMD EPYC).", "r²SCAN+SOC single point with density of states (10 atoms, 147 k-points, 1,176-point k-mesh for the density of states): 57 s on 16 vCPUs (AMD EPYC).", "Together these used 39 vCPU-minutes."]}}